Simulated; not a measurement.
{"formula": "Na2Zn(OH)4", "space_group": "P2_1/c", "property": "orbital make-up of the electronic states", "method": {"name": "r²SCAN, with Löwdin's projections of the states", "program": "our DFT code", "known_error": "In our tests on 61 crystals, our DFT code and VASP agreed within 0.05 eV on a centre and 1 point on a share nine times in ten, but another choice of orbitals often changes a share by 10 to 60% of itself, and typically moves a centre by 0.1 eV, or by 0.3 for an early metal's d and 0.7 for a metal's p."}, "notes": ["Our DFT code projects the states on free atoms' orbitals, made orthogonal by Löwdin's method, and our own script averages over energy, so counts and shares are approximate.", "A shell's centre is the mean energy of the middle 80% of its filled states, over all its element's atoms, and its marks are the means around their 10% and 90% points. Its count includes its share of the bonds, so a formally empty shell has one too.", "What a shell has below the lowest energy that is counted, as in the 2s bands of N, O and F, is left out, so its count can be short.", "In our tests against measurement (in arXiv:1505.05245 and arXiv:2007.11150), r²SCAN put the d states of Zn and Cd 1.6 to 3.2 eV too high.", "Energies are from the valence-band top, and states are counted down to −12 eV, or −17 for Zn 3d. A shell may have gaps between its marks, so its centre is a mean and needn't be a level. Weight in a distant band can pull a mark far out, and the centre too.", "The shares of the highest filled and the lowest empty state are means over any states that are degenerate with them. Those within 0.3 eV can differ, since a flatter band nearby can outweigh that state.", "The remaining notes are on the crystal's structure and ground state.", "The gap in r²SCAN is typically 20 to 30% too narrow, by our tests."], "caution": "Some of these results are doubtful; see the notes after them.", "values": {"filled_shells": {"Zn 3d": {"electrons_per_atom": 9.9, "centre_eV": -3.69, "lower_mark_eV": -5.0, "upper_mark_eV": -1.3}, "O 2p": {"electrons_per_atom": 5.2, "centre_eV": -2.19, "lower_mark_eV": -5.4, "upper_mark_eV": -0.2}, "H 1s": {"electrons_per_atom": 0.3, "centre_eV": -5.06, "lower_mark_eV": -5.6, "upper_mark_eV": -3.1}}, "shares_within_0.3_eV_of_the_valence_band_top_percent": {"O 2p": 86, "Zn 3d": 12, "the rest": 2}, "shares_within_0.3_eV_of_the_conduction_band_bottom_percent": {"H 1s": 12, "O 2p": 6, "the rest": 82}, "shares_of_the_highest_filled_state_percent": {"O 2p": 87, "Zn 3d": 11, "the rest": 2}, "shares_of_the_lowest_empty_state_percent": {"H 1s": 11, "O 2p": 4, "the rest": 85}}, "structure": {"cell": {"a": 7.775, "b": 6.411, "c": 10.917, "beta": 129.75}, "sites": [["Na", "4e", 0.0084, 0.0607, 0.2825], ["Na", "4e", 0.4852, 0.75, 0.9932], ["Zn", "4e", 0.1845, 0.246, 0.6319], ["O", "4e", 0.1291, 0.7338, 0.9456], ["O", "4e", 0.182, 0.174, 0.9603], ["O", "4e", 0.3283, 0.0228, 0.2895], ["O", "4e", 0.3259, -0.0076, 0.7593], ["H", "4e", 0.2092, 0.6724, 0.0503], ["H", "4e", 0.1827, 0.0233, 0.973], ["H", "4e", 0.2673, 0.602, 0.7253], ["H", "4e", 0.4526, 0.5283, 0.2628]], "relaxed_in": "r²SCAN", "starting_structure": "a measured one from the Crystallography Open Database"}, "ground_state": {"method": "r²SCAN", "program": "our DFT code", "energy_above_hull_meV_per_atom": 0, "magnetic_order": "none"}, "notes_on_the_results": {"notes": ["The rest of the states lies in shells that aren't named, such as most elements' outer s, or in no orbital, as between the atoms. At the conduction-band bottom it is so large that the named shells are a poor description. Most metals' empty p shells aren't projected on, so their neighbours' counts and shares take in part of that weight.", "The remaining notes are on the crystal's structure and ground state.", "Its volume ends 5% smaller than in the measured structure from which it began, which is beyond the usual error."]}, "run_times": {"this_property": ["Our DFT code, r²SCAN single point with density of states (44 atoms, 48 k-points, 441-point k-mesh for the density of states): 54 s on 16 vCPUs (AMD EPYC)."]}}